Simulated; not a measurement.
{"formula": "La4AuC", "space_group": "C2/c", "property": "Bader charges", "method": {"name": "r²SCAN, with Bader's analysis of the density", "program": "our DFT code", "known_error": "In our tests on over 100 crystals, our DFT code's and VASP's mean charges of an element differed by 0.01 e in the median, and by about 0.3 e at most, in perchlorates, where our DFT code's match a calculation with all the electrons."}, "notes": ["Sites are numbered by element in the order of the structure's list, and are given only where an element's atoms differ by 0.05 e or more.", "A Bader charge is not an oxidation state: in a salt it's usually smaller, and in an alloy it also counts how the atoms share the space.", "Our own script averages the atoms' charges, and gives any maximum of the density on a bond between two like atoms of a non-metal or metalloid to those atoms.", "Electrons between the atoms, as in an electride, count as an atom's unless the density has a maximum there.", "The values leave out spin–orbit coupling."], "values": {"mean_charges_e": {"La": 0.97, "Au": -1.89, "C": -1.97}, "charges_of_unlike_sites_e": {"La1": 0.76, "La2": 1.17}, "mean_basin_volumes_Å3": {"La": 29.8, "Au": 38.8, "C": 18.4}}, "structure": {"cell": {"a": 8.467, "b": 14.892, "c": 6.551, "beta": 121.29}, "sites": [["La", "8f", 0.1305, 0.199, 0.1303], ["La", "8f", 0.2313, 0.0465, 0.6935], ["Au", "4e", 0, 0.6176, 0.25], ["C", "4e", 0, 0.0708, 0.25]], "relaxed_in": "r²SCAN", "starting_structure": "a calculated one from the Alexandria database"}, "ground_state": {"method": "r²SCAN", "program": "our DFT code", "energy_above_hull_meV_per_atom": 87, "magnetic_order": "none"}, "run_times": {"this_property": ["Our DFT code, r²SCAN single point with Bader charges (12 atoms, 240 k-points): 45 s on 16 vCPUs (Intel Xeon)."]}}